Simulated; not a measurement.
{"formula": "WFe4Ni", "space_group": "F-43m", "property": "magnetic ground state among collinear orders", "method": {"name": "r²SCAN", "program": "dft", "known_error": "On metals of V to Ni other than oxides and halides in our tests, it told rightly whether a magnet has a net moment or is an antiferromagnet in 82 of 96, made strong magnets' net moments 14% too large on average, and gave moments to 13 of 22 that have no magnetic order. Its competing phases and elements may have used any of our builds. Put on one zero, their energies agreed within 0.13 meV per atom in nine of ten, but about one magnetic run in fifty ended in another state."}, "notes": ["The moments are spins alone, and a site's is that within a sphere whose radius is about 0.4 of its atom's shortest bond.", "The values with spin–orbit coupling rest on a further run, with no atom moved and the spins started along c. All the others leave it out.", "Moments that are too large can reverse the polarisation's sign, as they do in iron.", "r²SCAN puts the magnetic metals Cr, Fe and Co too low in energy beside many of their compounds, so one that has been made can seem unstable, most of all where that element is among its competing phases.", "In our tests r²SCAN made most magnetic metals' net moments too large, a few by over half. A weak moment can be several times too large, and even a large one may not be real.", "The magnetic orders were compared without spin–orbit coupling, which is strong on W, and can change which is lowest."], "caution": "Some of these results are doubtful; see the notes after them.", "values": {"magnetic_order": "ferrimagnetic", "kind_of_order_is_decided_in_this_method": true, "net_moment_μB_per_formula_unit": 7.76, "magnetisation_T": 1.26, "site_moments_μB": {"W": -0.93, "Fe": 2.22, "Ni": 0.41}, "spin_polarisation_at_fermi_level_percent": -31, "with_spin_orbit": {"sizes_of_spin_moments_μB": {"W": 0.9, "Fe": 2.22, "Ni": 0.42}, "net_spin_moment_μB_per_formula_unit": 7.82}, "without_it_on_the_same_k_points": {"sizes_of_spin_moments_μB": {"W": 0.92, "Fe": 2.22, "Ni": 0.42}, "net_spin_moment_μB_per_formula_unit": 7.8}, "list_of_orders": [{"order": "the ground state's order (spins opposed in none of the Fe–Fe pairs at 2.33 Å and all of the Fe–W pairs at 2.73 Å)", "energy_meV_per_magnetic_atom": 0}, {"order": "spins opposed in 1/4 of the Fe–Fe pairs at 2.33 Å and 3/4 of the Fe–W pairs at 2.73 Å (0.4 μB on W)", "energy_meV_per_magnetic_atom": 117}, {"order": "spins opposed in 1/4 of the Fe–Fe pairs at 2.33 Å (0.1 μB on W)", "energy_meV_per_magnetic_atom": 152}]}, "structure": {"cell": {"a": 6.592}, "sites": [["W", "4a", 0, 0, 0], ["Fe", "16e", 0.6251, 0.6251, 0.6251], ["Ni", "4c", 0.25, 0.25, 0.25]], "relaxed_in": "r²SCAN", "starting_structure": "a calculated one from the Alexandria database"}, "ground_state": {"method": "r²SCAN", "program": "dft", "energy_above_hull_meV_per_atom": 248}, "notes_on_the_results": {"notes": ["By their coarse meshes of k-points, the list's energies can be several meV off.", "The polarisation is averaged over about 0.1 eV, and is negative since it favours the minority spin.", "This is the lowest state found from 18 collinear starts. The list's distances and energies, per Fe, are from rougher runs with fewer k-points, on the structure relaxed from parallel spins. Some spins of a parallel start turned over by themselves, so there is no relaxed parallel state to compare with. The list leaves out further states, from +167 up."]}}